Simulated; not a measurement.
{"formula": "SrPd2InSn", "space_group": "P4/nmm", "property": "Bader charges", "method": {"name": "r²SCAN, with Bader's analysis of the density", "program": "our DFT code", "known_error": "In our tests on over 100 crystals, our DFT code's and VASP's mean charges of an element differed by 0.01 e in the median, and by about 0.3 e at most, in perchlorates, where our DFT code's match a calculation with all the electrons."}, "notes": ["Sites are numbered by element in the order of the structure's list, and are given only where an element's atoms differ by 0.05 e or more.", "A Bader charge is not an oxidation state: in a salt it's usually smaller, and in an alloy it also counts how the atoms share the space.", "Our own script averages the atoms' charges, and gives any maximum of the density on a bond between two like atoms of a non-metal or metalloid to those atoms.", "Electrons between the atoms, as in an electride, count as an atom's unless the density has a maximum there.", "The values leave out spin–orbit coupling."], "structure": {"origin_choice": 2, "cell": {"a": 4.642, "c": 10.826}, "sites": [["Sr", "2c", 0.25, 0.25, 0.241], ["Pd", "2a", 0.75, 0.25, 0], ["Pd", "2c", 0.25, 0.25, 0.6345], ["In", "2b", 0.75, 0.25, 0.5], ["Sn", "2c", 0.25, 0.25, 0.8785]], "relaxed_in": "r²SCAN", "starting_structure": "a calculated one from the Open Quantum Materials Database"}, "values": {"mean_charges_e": {"Sr": 1.43, "Pd": -0.91, "In": 0.22, "Sn": 0.17}, "charges_of_unlike_sites_e": {"Pd1": -0.77, "Pd2": -1.04}, "mean_basin_volumes_Å3": {"Sr": 19.8, "Pd": 24.8, "In": 23.3, "Sn": 24.0}}, "ground_state": {"method": "r²SCAN", "program": "our DFT code", "energy_above_hull_meV_per_atom": 1, "magnetic_order": "none"}, "run_times": {"this_property": ["Our DFT code, r²SCAN single point with Bader charges (10 atoms, 384 k-points): 32 s on 4 vCPUs (AMD EPYC)."]}}